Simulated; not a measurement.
{"formula": "C14H18Cl2N2O2", "space_group": "P-1", "property": "Bader charges", "method": {"name": "r²SCAN+rVV10, with Bader's analysis of the density", "program": "our DFT code", "known_error": "In our tests on over 100 crystals, our DFT code's and VASP's mean charges of an element differed by 0.01 e in the median, and by about 0.3 e at most, in perchlorates, where our DFT code's match a calculation with all the electrons."}, "notes": ["Sites are numbered by element in the order of the structure's list, and are given only where an element's atoms differ by 0.05 e or more.", "A Bader charge is not an oxidation state: in a salt it's usually smaller, and in an alloy it also counts how the atoms share the space.", "Our own script averages the atoms' charges, and gives any maximum of the density on a bond between two like atoms of a non-metal or metalloid to those atoms.", "The remaining notes are on the crystal's structure and ground state.", "In a crystal of molecules, the gap in r²SCAN+rVV10 was typically 35 to 45% narrower than by G₀W₀ in our tests."], "values": {"mean_charges_e": {"C": 0.17, "H": 0.21, "O": -1.17, "N": -1.2, "Cl": -0.74}, "charges_of_unlike_sites_e": {"C1": 0.01, "C2": 0.0, "C3": -0.03, "C4": 0.28, "C5": 0.41, "C6": -0.02, "C7": 0.56, "H1": 0.5, "H2": 0.07, "H3": 0.06, "H4": 0.08, "H5": 0.49, "H6": 0.08, "H7": 0.05, "H8": 0.49, "H9": 0.08}, "mean_basin_volumes_Å3": {"C": 10.1, "H": 4.8, "O": 14.1, "N": 13.5, "Cl": 34.6}}, "structure": {"cell": {"a": 5.308, "b": 8.097, "c": 8.64, "alpha": 83.29, "beta": 74.42, "gamma": 87.8}, "sites": [["C", "2i", 0.0325, 0.4273, 0.4533], ["C", "2i", 0.0843, 0.8386, 0.6103], ["C", "2i", 0.1431, 0.7043, 0.5202], ["C", "2i", 0.1504, 0.1564, 0.2728], ["C", "2i", 0.2601, 0.6014, 0.9117], ["C", "2i", 0.2717, 0.4194, 0.335], ["C", "2i", 0.3318, 0.2845, 0.2451], ["H", "2i", 0.0524, 0.9433, 0.1927], ["H", "2i", 0.103, 0.6395, 1.0109], ["H", "2i", 0.1861, 0.5849, 0.8083], ["H", "2i", 0.2235, 0.9383, 0.5924], ["H", "2i", 0.2496, 0.0716, 0.0489], ["H", "2i", 0.3304, 0.7038, 0.4313], ["H", "2i", 0.3475, 0.4843, 0.9486], ["H", "2i", 0.3764, 0.9537, 0.185], ["H", "2i", 0.4124, 0.5186, 0.3106], ["O", "2i", 0.4457, 0.7337, 0.8724], ["N", "2i", 0.2115, 0.0226, 0.1704], ["Cl", "2i", 0.2842, 0.1814, 0.8077]], "relaxed_in": "r²SCAN+rVV10", "starting_structure": "a measured one from the Crystallography Open Database"}, "ground_state": {"method": "r²SCAN+rVV10", "program": "our DFT code", "energy_above_hull_meV_per_atom": 186, "magnetic_order": "none"}, "run_times": {"this_property": ["Our DFT code, r²SCAN+rVV10 single point with Bader charges (38 atoms, 112 k-points): 13 s on 16 vCPUs (AMD EPYC)."]}}